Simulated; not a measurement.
{"formula": "Ba3InB9O18", "space_group": "P6_3/m", "property": "large polarons", "method": {"name": "r²SCAN, by Fröhlich's model and Feynman's solution of it, from the band masses, the Born charges and the vibrations at Γ", "program": "dft", "known_error": "In our tests on six simple semiconductors and halides, the electrons' coupling lay within 20% of the value that follows from measurements in five (listed by Devreese, arXiv:cond-mat/0004497) and was half of it in CuCl (whose measured phonon we took from memory), and holes, edges of d or f bands and compounds of Pb, Bi or Po weren't tested."}, "notes": ["The remaining notes are on the crystal's structure and ground state.", "The gap in r²SCAN is typically 20 to 30% too narrow, by our tests."], "caution": "Some of these results are doubtful; see the notes after them.", "structure": {"cell": {"a": 7.169, "c": 16.518}, "sites": [["Ba", "2a", 0, 0, 0.25], ["Ba", "4f", "1/3", "2/3", 0.1276], ["In", "2b", 0, 0, 0], ["B", "6h", 0.4945, 0.1153, 0.25], ["B", "12i", 0.1672, 0.446, 0.5788], ["O", "6h", 0.0839, 0.4155, 0.25], ["O", "6h", 0.4567, 0.2899, 0.25], ["O", "12i", 0.0067, 0.2438, 0.5796], ["O", "12i", 0.1208, 0.6147, 0.5783]], "relaxed_in": "r²SCAN", "starting_structure": "a calculated one from the Materials Project"}, "values": {"electron_frohlich_coupling": null, "electron_polaron_binding_meV": null, "electron_polaron_mass_m_e": null, "hole_frohlich_coupling": null, "hole_polaron_binding_meV": null, "hole_polaron_mass_m_e": null, "mean_longitudinal_polar_phonon_meV": null}, "ground_state": {"method": "r²SCAN", "program": "dft", "energy_above_hull_meV_per_atom": 4, "magnetic_order": "none"}, "notes_on_the_results": {"notes": ["A vibration at Γ is imaginary, at 34i cm⁻¹, so the crystal would distort. That vibration's kinetic energy is 83% Ba and 13% O. The model can't be solved with that vibration. ε∞, which doesn't depend on the vibrations, is 2.88."]}, "run_times": {"this_property": ["r²SCAN DFPT Γ-point phonons, permittivity and Born charges with their ground state (62 atoms, 32 k-points, further k-points of its own for the field's response): 6.0 min on 16 vCPUs (AMD EPYC).", "r²SCAN single point with band energies, 3 runs (62 atoms, 32 k-points): from 10 s (bands at 1 k-point) to 87 s (bands at 71 k-points) on 16 vCPUs (Intel Xeon), summing to 2.3 min.", "Together these used 2.2 vCPU-hours."]}}